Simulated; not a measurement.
{"formula": "Na3ScNp2Se6", "space_group": "C2/m", "property": "band gap", "method": {"name": "HSE06, without phonons or spin–orbit coupling", "program": "dft", "known_error": "We have no test on such magnets, and in our tests on four magnetic dioxides of actinides HSE06 missed the measured gap by 0.3 eV on average."}, "notes": ["The least direct gap is taken within one spin.", "HSE06 with spin–orbit coupling isn't set up here for magnets.", "Spin–orbit coupling, which is left out, splits a partly filled f shell, and may change this gap markedly.", "Coordinates of k are in the reciprocal axes of the conventional cell.", "The remaining notes are on the crystal's structure and ground state.", "A partly filled 5f shell has several states in r²SCAN, and a calculation can end in one that is up to 0.1 eV per atom above the lowest, with another gap and another ranking of the magnetic orders.", "The ground state's moments on neptunium are the spins alone, without the orbital moments that spin–orbit coupling brings. The real moments on neptunium, and their order, may be quite different, or they may vanish.", "r²SCAN puts the filled 5f levels of neptunium too high and the empty ones too low, so the real gap may be much wider than r²SCAN's.", "r²SCAN+rVV10 can choose the wrong magnetic order, or give one to a crystal that really has none."], "caution": "The crystal's structure or ground state is in some doubt; see the notes after the results.", "values": {"band_gap_eV": 1.35, "gap_type": "indirect", "valence_top_at": "Γ", "conduction_bottom_at": "zone-boundary point k = (0, 1, 0)", "least_direct_gap_eV": 1.7, "least_direct_gap_at": "zone-boundary point k = (0, 1, 0)", "band_gap_with_spin_orbit_eV": null}, "structure": {"cell": {"a": 7.164, "b": 12.412, "c": 7.237, "beta": 109.36}, "sites": [["Na", "2a", 0, 0, 0], ["Na", "4g", 0, 0.3307, 0], ["Sc", "2d", 0, 0.5, 0.5], ["Np", "4h", 0, 0.1663, 0.5], ["Se", "4i", 0.2627, 0, 0.731], ["Se", "8j", 0.2351, 0.3423, 0.7323]], "relaxed_in": "r²SCAN+rVV10", "starting_structure": "a calculated one from the Alexandria database"}, "ground_state": {"method": "r²SCAN+rVV10", "program": "dft", "energy_above_hull_meV_per_atom": 14, "band_gap_eV": 0.5, "band_gap_with_spin_orbit_eV": 0.31, "magnetic_order": "ferromagnetic"}, "notes_on_the_results": {"notes": ["Both edges belong to the majority spin.", "The remaining notes are on the crystal's structure and ground state.", "The gap depends on the magnetic order: on the k-points of the final runs in r²SCAN+rVV10, an order with opposed spins at +1.6 meV per Np has a gap about 0.4 eV wider than the given order's."]}, "run_times": {"this_property": ["HSE06 single point with band energies, 2 runs (12 atoms, 3×3×3 k-mesh, bands at 7 k-points, spin-polarised): 12 to 25 min each on 16 vCPUs (Intel Xeon).", "PBEsol+U single point, 2 runs (12 atoms, 8 k-points, spin-polarised): 15 to 78 s each on 4 vCPUs (Intel Xeon).", "PBEsol+U search for the lowest filling of the orbitals (12 atoms, 8 k-points, spin-polarised, light settings): 4.0 min on 4 vCPUs (Intel Xeon).", "Together these used 10 vCPU-hours."]}}